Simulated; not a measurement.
{"formula": "SnN2F4", "space_group": "P-1", "property": "band gap", "method": {"name": "HSE06, without phonons or spin–orbit coupling, but for the values that name the coupling", "program": "dft"}, "notes": ["The change that spin–orbit coupling makes to the gap is from HSE06 made self-consistent with it.", "Coordinates of k are in the reciprocal axes of the conventional cell."], "structure": {"cell": {"a": 3.299, "b": 4.39, "c": 7.619, "alpha": 82.94, "beta": 88.68, "gamma": 89.61}, "sites": [["Sn", "1a", 0, 0, 0], ["N", "2i", 0.449, 0.6195, 0.494], ["F", "2i", 0.0066, 0.3712, 0.8455], ["F", "2i", 0.4919, 0.1358, 0.1343]], "relaxed_in": "r²SCAN+rVV10", "starting_structure": "a calculated one from the Alexandria database"}, "values": {"band_gap_eV": 6.02, "gap_type": "indirect", "valence_top_at": "zone-boundary point k = (0.5, 0.5, 0)", "conduction_bottom_at": "Γ", "least_direct_gap_eV": 6.52, "least_direct_gap_at": "zone-boundary point k = (0, 0, 0.5)", "band_gap_with_spin_orbit_eV": 6.03, "least_direct_gap_with_spin_orbit_eV": 6.53}, "ground_state": {"method": "r²SCAN+rVV10", "program": "dft", "energy_above_hull_meV_per_atom": 73, "band_gap_eV": 4.67, "band_gap_with_spin_orbit_eV": 4.67, "magnetic_order": "none"}, "notes_on_the_results": {"on_the_method": {"known_error": "In our tests on 19 halides to which it gave over 6 eV, HSE06 was 2 eV narrower than the measured gap on average."}}, "run_times": {"this_property": ["HSE06 single point with band energies (7 atoms, 50 k-points, bands at 6 k-points): 10 s on 16 vCPUs (AMD EPYC).", "HSE06 single point (7 atoms, 36 k-points): 9 s on 16 vCPUs (AMD EPYC).", "HSE06+SOC single point (7 atoms, 36 k-points): 19 s on 16 vCPUs (AMD EPYC).", "Together these used 10 vCPU-minutes."]}}